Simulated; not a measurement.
{"subject": "A step of wet etching: the Ge–Si bond of GeH(SiH₃)₂–SiH₃, attacked in water by F⁻ with NH₄⁺, with 3 further water molecules", "context": "The cluster is a free molecule that stands for one site of SiGe, with no lattice to hold it. The etchant is met in ammonium fluoride. Clusters and etchants are crossed systematically, so this needn't be a workable etch, and one step's rate isn't a film's etch rate.", "cluster_smiles": "[SiH3][GeH:1]([SiH3])[SiH3:2]", "etchant_smiles": "[F-:3].[NH4+]", "numbered_atoms": "1 is the centre, 2 leaves it, and 3 or an atom like it attacks. Protons on N, O, S and halogens are free to move, so the names are of the starting forms.", "total_charge": 0, "method": {"search": "A learned potential (OrbMol-v2), with a correction for the solvent that we fitted to DFT, searched at random for the complexes, intermediates and saddles, with protons passing directly or by way of the other molecules. It kept only paths on which the named etchant breaks the named bond, though a water may bind the centre too, and which leave the cluster's other bonds whole. So an attack by another of the molecules, on another bond or on a capping group may be faster. Most of that search ran on a quicker network that we taught to copy the potential, which then refined the lowest. All structures are closed shells, so no path by way of radicals, or of the solid's own electrons and holes, was searched.", "structures_and_vibrations": "B3LYP-D4 in PySCF, in a C-PCM continuum of water with SMD's radii (but at least 2 Å for metals), then converged the lowest candidates, followed each saddle downhill to both its ends by relaxations in short steps, and gave the vibrations, by differences of its forces. Its basis is def2-SVP on H to F, and def2-TZVP on heavier atoms without the main groups' f functions, with diffuse functions on N, chalcogens and halogens. Every structure, vibration and energy here is from DFT or beyond. ", "energies": "Final energies are single points by PySCF, in the def2-TZVPD basis with density fitting, in SMD's continuum of water at 25 °C, with SMD18's radii for Br and I and at least 2 Å for each metal. Elements past Kr have def2's scalar-relativistic core potentials, and there is no other relativity, no spin–orbit coupling and no counterpoise correction. The second continuum is C-PCM, with 1.2 times the van der Waals radii (1.32 Å for H, and at least 2.4 Å for metals) and no surface tensions. The values in a vacuum are on the same structures. There most ions with two or more negative charges don't bind their last electrons, which only the basis holds in. CCSD(T) is a composite estimate of its basis limit in a vacuum, with ωB97M-V's solvation energy added: Hartree–Fock in quadruple zeta, MP2's correlation extrapolated from triple and quadruple zeta (both by PySCF), and Psi4's DLPNO-CCSD(T) less its local MP2 in triple zeta, with its normal cut-offs, but for a tight one on pairs and looser ones on triples. The bases are jun-cc-pV(n+d)Z for H, B to F and Al to Cl, cc-pwCVnZ for the d block, and aug-cc-pwCVnZ less its highest diffuse shell for the heavier p block, with core potentials from Cu on. The d block's outer cores and the heavier p block's d shells are correlated, and other cores are frozen. On 14 small reactions of ours, the local approximation was 0.014 eV (0.6% of their mean size) from canonical CCSD(T) on average, and at most 0.04 eV (3%), and bound every complex a little too weakly.", "charges_and_bond_orders": "Charges, Wiberg's bond orders (both in intrinsic atomic orbitals) and frontier levels are ωB97M-V's in SMD. Atoms are numbered by their lines in that point's own structure, and angles are in degrees.", "free_energies": "A free energy adds to each method's energy the zero-point and thermal terms of a rigid rotor and harmonic oscillator, with Grimme's free-rotor entropy for soft modes, at 1 mol/L. Each state is the lowest arrangement that was found for it, with no symmetry number or entropy of conformers, so values are for one bond. Changes of conformer and of hydrogen bonds, the moves of protons away from an intermediate's centre or within the reactants' and products' complexes, and a metal's uptake of water are all taken to be fast.", "barriers_and_rates": "The barrier is the largest rise in free energy along the path, from the separate reactants, their complex, or any intermediate that is reached before that rise's top. B3LYP-D4, with estimated thermal terms, judges which minima off the path are so reached. But where such a minimum seemed deep enough to raise the barrier, and its way in lay within about 30 kJ/mol of that top, ωB97M-V at 25 °C settles it for all methods. Every method's barrier is along the path that is lowest by ωB97M-V, which needn't be its own lowest. Rates are Eyring's, with no tunnelling or recrossing. The continuum is that of pure water at 25 °C at every temperature, which is a rough stand-in for a hot or concentrated bath, and its own entropy is counted in the energy. Bringing molecules together costs a gas's entropy here, so a barrier from the separate reactants probably grows too fast with temperature, by roughly 15 kJ/mol in 100 K, and these rates give no reliable activation energy."}, "known_errors": "These calculations missed their check against measurements, in every method. On 31 measured rates of molecules in water, ωB97M-V's barriers are 13 kJ/mol (17%) off on average, which is over a hundredfold in rate. It orders 49 of 53 clearly different pairs of molecules' rates rightly, but its differences are about as far off as the measured ones are large. Against 19 etch rates of Si, Ge and their compounds, each taken as one site's barrier, it's 27 kJ/mol (30%) off, and orders only 16 of 21 clear pairs rightly, so it doesn't predict selectivities. Its 22 activation energies are 30 kJ/mol (51%) too low on average. No molecule tested an oxidation, fluoride's attack on Si, or any bond of Si or Ge but Si–O, and nothing tested HfO₂, ZrO₂, a low-k film or any III–V compound but AlN. For bonds of Ge, ωB97M-V rightly makes SiGe slower than Si in TMAH, but with a barrier 40 kJ/mol (46%) too high. That of Ge in H₂O₂ is 57 (83%) too high, which wrongly makes it slower than Si there, though it really etches far faster. In our own tests, three new searches in place of the one, with an earlier and less thorough way of following them up, moved 102 barriers by 4 kJ/mol (6%) on average, 13 of them by over 10, and by at most 26. Converging and vibrating the structures again in a triple-zeta basis on every atom moved 21 smaller cases' barriers by 1.2 kJ/mol (1.4%) on average, and by at most 4. The forces leave out the grid's response. Adding it, on a finer grid, moved 34 structures' free energies by 0.3 kJ/mol on average (0.4% of a typical barrier), and by at most 3.", "separate_reactants": {"about": "The zero of every level is the cluster alone at 1 mol/L, and the etchant together with its waters at 1 mol/L, each in the continuum. That leaves out the coming together of F⁻ and NH₄⁺ from a dilute bath, whose free energy is −6 kJ/mol by ωB97M-V at 1 mol/L, from three waters round each. The etchant's waters are arranged as in a further search, for forms with fewer hydrogen bonds, whose softer vibrations lower the free energy. ", "cluster": {"centre": "Ge2", "centre's_charge": -0.13, "centre's_neighbours": [{"atoms": "Ge2–Si4", "group": "SiH₃, which leaves", "length_ang": 2.391, "bond_order": 0.99, "charge": 0.45}, {"atoms": "Ge2–Si1", "group": "SiH₃", "length_ang": 2.391, "bond_order": 0.99, "charge": 0.45, "angle_from_the_leaving_atom": 110}, {"atoms": "Ge2–Si3", "group": "SiH₃", "length_ang": 2.391, "bond_order": 0.99, "charge": 0.45, "angle_from_the_leaving_atom": 110}, {"atoms": "Ge2–H8", "group": "H", "length_ang": 1.547, "bond_order": 0.97, "charge": -0.05, "angle_from_the_leaving_atom": 108}], "highest_filled_eV": -9.609, "lowest_empty_eV": 1.008}, "etchant_with_its_waters": {"molecules": "F⁻ + NH₄⁺ + 3 H₂O", "highest_filled_eV": -11.274, "imaginary_modes_counted_as_real_per_cm": ["50i", "33i", "23i", "15i"]}}, "mechanism": "direct: no adduct of the new group was found to lie on the path", "lowest_path_found": [{"point": "the reactants' complex", "molecules": "GeSi₃H₁₀ + F⁻ + NH₄⁺ + 3 H₂O", "free_energy_at_25_C_kJ_per_mol": {"ωB97M-V": 39.5, "PBE0-D3(BJ)": 34.6, "r²SCAN-D4": 37.8, "LC-ωPBE-D3(BJ)": 37.6, "ωB97M-V in C-PCM": 45.1}, "energy_without_thermal_terms_by_ωB97M-V_kJ_per_mol": -27.8, "centre": "Ge2", "centre's_charge": -0.13, "centre's_neighbours": [{"atoms": "Ge2–Si4", "group": "SiH₃, which leaves", "length_ang": 2.391, "bond_order": 0.99, "charge": 0.44}, {"atoms": "Ge2–Si1", "group": "SiH₃", "length_ang": 2.392, "bond_order": 0.99, "charge": 0.45, "angle_from_the_leaving_atom": 110}, {"atoms": "Ge2–Si3", "group": "SiH₃", "length_ang": 2.391, "bond_order": 0.99, "charge": 0.44, "angle_from_the_leaving_atom": 110}, {"atoms": "Ge2–H13", "group": "H", "length_ang": 1.542, "bond_order": 0.96, "charge": -0.06, "angle_from_the_leaving_atom": 109}]}, {"point": "saddle 1", "what": "Between the two ends of its descents, Ge2–F5 forms, Ge2–O8 forms and Ge2–Si4 breaks.", "unstable_mode_per_cm": "75i", "that_mode_mostly_changes": ["Ge2–O8"], "free_energy_at_25_C_kJ_per_mol": {"ωB97M-V": 186.6, "PBE0-D3(BJ)": 192.1, "r²SCAN-D4": 193.3, "LC-ωPBE-D3(BJ)": 205.0, "ωB97M-V in C-PCM": 183.1}, "energy_without_thermal_terms_by_ωB97M-V_kJ_per_mol": 119.0, "centre": "Ge2", "centre's_charge": 0.5, "centre's_neighbours": [{"atoms": "Ge2–Si4", "group": "SiH₃, which leaves", "length_ang": 4.019, "bond_order": 0, "charge": -0.27}, {"atoms": "Ge2–Si1", "group": "SiH₃", "length_ang": 2.396, "bond_order": 0.97, "charge": 0.44, "angle_from_the_leaving_atom": 68}, {"atoms": "Ge2–Si3", "group": "SiH₃", "length_ang": 2.396, "bond_order": 0.97, "charge": 0.42, "angle_from_the_leaving_atom": 63}, {"atoms": "Ge2–F5", "group": "F", "length_ang": 1.871, "bond_order": 0.52, "charge": -0.6, "hydrogen_bonds_accepted": 1, "angle_from_the_leaving_atom": 141}, {"atoms": "Ge2–O8", "group": "OH₂", "length_ang": 3.16, "bond_order": 0.04, "charge": -0.78, "hydrogen_bonds_accepted": 1, "angle_from_the_leaving_atom": 53}, {"atoms": "Ge2–H13", "group": "H", "length_ang": 1.541, "bond_order": 0.94, "charge": -0.08, "angle_from_the_leaving_atom": 120}]}, {"point": "intermediate 1", "what": "an intermediate with the bond broken and a new group on the centre", "molecules": "GeSi₂H₉OF + SiH₃⁻ + NH₄⁺ + 2 H₂O", "free_energy_at_25_C_kJ_per_mol": {"ωB97M-V": 184.1, "PBE0-D3(BJ)": 191.9, "r²SCAN-D4": 189.5, "LC-ωPBE-D3(BJ)": 203.9, "ωB97M-V in C-PCM": 178.0}, "energy_without_thermal_terms_by_ωB97M-V_kJ_per_mol": 116.2, "centre": "Ge2", "centre's_charge": 0.49, "centre's_neighbours": [{"atoms": "Ge2–Si4", "group": "SiH₃, which leaves", "length_ang": 4.392, "bond_order": 0, "charge": -0.26}, {"atoms": "Ge2–Si1", "group": "SiH₃", "length_ang": 2.394, "bond_order": 0.97, "charge": 0.45, "angle_from_the_leaving_atom": 70}, {"atoms": "Ge2–Si3", "group": "SiH₃", "length_ang": 2.397, "bond_order": 0.97, "charge": 0.42, "angle_from_the_leaving_atom": 63}, {"atoms": "Ge2–F5", "group": "F", "length_ang": 1.914, "bond_order": 0.45, "charge": -0.62, "hydrogen_bonds_accepted": 1, "angle_from_the_leaving_atom": 139}, {"atoms": "Ge2–O8", "group": "OH₂", "length_ang": 2.494, "bond_order": 0.18, "charge": -0.73, "hydrogen_bonds_accepted": 1, "angle_from_the_leaving_atom": 47}, {"atoms": "Ge2–H13", "group": "H", "length_ang": 1.536, "bond_order": 0.94, "charge": -0.08, "angle_from_the_leaving_atom": 125}]}, {"point": "saddle 2", "what": "Between the two ends of its descents, H28 moves from O9 to Si4.", "unstable_mode_per_cm": "895i", "that_mode_mostly_changes": ["O9–H28", "Si4–H28"], "free_energy_at_25_C_kJ_per_mol": {"ωB97M-V": 184.3, "PBE0-D3(BJ)": 187.6, "r²SCAN-D4": 179.4, "LC-ωPBE-D3(BJ)": 198.9, "ωB97M-V in C-PCM": 176.0}, "energy_without_thermal_terms_by_ωB97M-V_kJ_per_mol": 127.5, "centre": "Ge2", "centre's_charge": 0.48, "centre's_neighbours": [{"atoms": "Ge2–Si4", "group": "SiH₃, which leaves", "length_ang": 4.191, "bond_order": 0, "charge": -0.08}, {"atoms": "Ge2–Si1", "group": "SiH₃", "length_ang": 2.391, "bond_order": 0.97, "charge": 0.44, "angle_from_the_leaving_atom": 69}, {"atoms": "Ge2–Si3", "group": "SiH₃", "length_ang": 2.391, "bond_order": 0.97, "charge": 0.42, "angle_from_the_leaving_atom": 71}, {"atoms": "Ge2–F5", "group": "F", "length_ang": 2.009, "bond_order": 0.36, "charge": -0.66, "hydrogen_bonds_accepted": 1, "angle_from_the_leaving_atom": 138}, {"atoms": "Ge2–O9", "group": "OH₂", "length_ang": 2.208, "bond_order": 0.32, "charge": -0.75, "hydrogen_bonds_accepted": 1, "angle_from_the_leaving_atom": 46}, {"atoms": "Ge2–H13", "group": "H", "length_ang": 1.535, "bond_order": 0.94, "charge": -0.08, "angle_from_the_leaving_atom": 131}], "other_changing_bonds": [{"atoms": "Si4–H28", "length_ang": 1.915, "bond_order": 0.47}, {"atoms": "O9–H28", "length_ang": 1.174, "bond_order": 0.46}]}, {"point": "the products' complex", "molecules": "GeSi₂H₈OF⁻ + SiH₄ + NH₄⁺ + 2 H₂O", "free_energy_at_25_C_kJ_per_mol": {"ωB97M-V": 63.4, "PBE0-D3(BJ)": 82.7, "r²SCAN-D4": 71.4, "LC-ωPBE-D3(BJ)": 74.8, "ωB97M-V in C-PCM": 58.5}, "energy_without_thermal_terms_by_ωB97M-V_kJ_per_mol": 3.0, "centre": "Ge2", "centre's_charge": 0.49, "centre's_neighbours": [{"atoms": "Ge2–Si4", "group": "SiH₄, which leaves", "length_ang": 4.453, "bond_order": 0, "charge": 0.57}, {"atoms": "Ge2–Si1", "group": "SiH₃", "length_ang": 2.388, "bond_order": 0.97, "charge": 0.41}, {"atoms": "Ge2–Si3", "group": "SiH₃", "length_ang": 2.387, "bond_order": 0.97, "charge": 0.43}, {"atoms": "Ge2–F5", "group": "F", "length_ang": 2.376, "bond_order": 0.16, "charge": -0.73, "hydrogen_bonds_accepted": 1}, {"atoms": "Ge2–O9", "group": "OH", "length_ang": 1.92, "bond_order": 0.59, "charge": -0.88, "hydrogen_bonds_accepted": 1}, {"atoms": "Ge2–H13", "group": "H", "length_ang": 1.536, "bond_order": 0.94, "charge": -0.09}], "imaginary_modes_counted_as_real_per_cm": ["13i"]}], "barrier": {"at_25_C_kJ_per_mol": {"ωB97M-V": 186.6, "PBE0-D3(BJ)": 192.1, "r²SCAN-D4": 193.3, "LC-ωPBE-D3(BJ)": 205.0, "ωB97M-V in C-PCM": 183.1}, "range_over_the_methods_kJ_per_mol": 21.9, "that_range_as_percent_of_ωB97M-V's_barrier": 12, "by_ωB97M-V_it_runs": "from the separate reactants to saddle 1", "its_parts_by_ωB97M-V_kJ_per_mol": {"energy_in_a_vacuum": 97.6, "the_continuum": 21.4, "zero_point_energy": 5.7, "thermal_enthalpy": -3.4, "minus_T_times_entropy": 65.4}, "the_same_rise_by_the_structures'_B3LYP-D4_kJ_per_mol": 201.9}, "rates": [{"celsius": 25, "barrier_by_ωB97M-V_kJ_per_mol": 186.6, "log10_of_the_rate_per_second_with_1_mol_per_L_of_etchant_with_its_parts_together": {"ωB97M-V": -19.9, "PBE0-D3(BJ)": -20.9, "r²SCAN-D4": -21.1, "LC-ωPBE-D3(BJ)": -23.1, "ωB97M-V in C-PCM": -19.3}}, {"celsius": 80, "barrier_by_ωB97M-V_kJ_per_mol": 197.6, "log10_of_the_rate_per_second_with_1_mol_per_L_of_etchant_with_its_parts_together": {"ωB97M-V": -16.4, "PBE0-D3(BJ)": -17.2, "r²SCAN-D4": -17.4, "LC-ωPBE-D3(BJ)": -19.1, "ωB97M-V in C-PCM": -15.8}}], "net_reaction": {"about": "That bond's reaction with the neutral reagent, between separate molecules in the continuum with no explicit water, each at 1 mol/L but for water, which is pure. Against eight measured equilibria, ωB97M-V's net reactions are 28 kJ/mol (109%) too favourable for the four in which HF replaces a borate's OH, and 6 (47%) off on average for the rest. Against the NBS tables (Wagman et al., J. Phys. Chem. Ref. Data 11, Suppl. 2, 1982), ωB97M-V in SMD hydrates a lone HF 14 kJ/mol (43%) too weakly, and a water 4 kJ/mol (16%) too strongly, which by itself makes the side with HF too high.", "smiles": "F + [SiH3][GeH]([SiH3])[SiH3] >> [F][GeH]([SiH3])[SiH3] + [SiH4]", "free_energy_at_25_C_kJ_per_mol": {"ωB97M-V": -25.9, "PBE0-D3(BJ)": -7.2, "r²SCAN-D4": -21.2, "LC-ωPBE-D3(BJ)": -14.5, "CCSD(T)": -12.6, "ωB97M-V in C-PCM": -24.1}, "energy_without_thermal_terms_by_ωB97M-V_kJ_per_mol": -15.8}, "other_saddles_or_held_points": {"about": "These are the structures' own B3LYP-D4 energies, with no thermal terms, above the reactants' complex. None is on the paths above.", "list": [{"between": ["the products' complex", "an intermediate with the bond broken and a new group on the centre"], "is_a_saddle": true, "energy_kJ_per_mol": 176.2, "changing_bonds_ang": ["Si–H 1.85", "N–H 1.34"]}, {"between": ["the reactants' complex", "an intermediate with the bond broken and a new group on the centre"], "is_a_saddle": false, "energy_kJ_per_mol": 209.5, "changing_bonds_ang": ["Ge–F 3.37"]}]}, "starts_in_the_search": 9393, "series": ["Ge–SiH₃, with H or SiH₃ on the centre, in which what changes is the number of SiH₃ groups on the centre", "GeH–SiH₃, with SiH₃ or GeH₃ on the centre, in which what changes is the number of GeH₃ groups on the centre", "MH with three M′H₃ groups, one of which leaves, in which what changes is the elements M and M′", "GeH(SiH₃)₂–SiH₃ with each etchant"], "structures_ang": {"the separate cluster": ["Si 1.517 1.681 0.146", "Ge -0.335 0.299 -0.470", "Si 0.434 -1.801 -1.315", "Si -1.781 -0.033 1.405", "H 1.044 3.000 0.644", "H 2.298 1.022 1.225", "H 2.415 1.908 -1.017", "H -1.134 1.016 -1.584", "H 1.203 -2.516 -0.263", "H -0.711 -2.656 -1.726", "H 1.320 -1.600 -2.492", "H -2.950 -0.870 1.029", "H -2.279 1.270 1.921", "H -1.041 -0.719 2.496"], "the reactants' complex": ["Si 3.079 0.069 1.815", "Ge 1.327 0.551 0.260", "Si 2.056 0.081 -1.968", "Si 0.668 2.841 0.457", "F -2.372 -2.270 0.493", "N -2.737 0.300 0.758", "O -1.992 0.794 -1.944", "O -1.515 -1.902 -1.929", "O -0.291 -2.986 1.899", "H 3.499 -1.354 1.713", "H 4.256 0.929 1.525", "H 2.636 0.331 3.209", "H 0.116 -0.348 0.583", "H 3.346 0.770 -2.234", "H 1.055 0.556 -2.959", "H 2.252 -1.381 -2.157", "H 1.854 3.722 0.288", "H -0.332 3.193 -0.586", "H 0.070 3.104 1.792", "H -2.124 0.701 1.474", "H -2.621 -0.762 0.730", "H -3.707 0.552 0.970", "H -2.469 0.670 -0.180", "H -1.188 1.308 -2.110", "H -1.719 -0.154 -2.030", "H -1.816 -2.100 -0.996", "H -0.603 -2.222 -1.977", "H -1.085 -2.711 1.364", "H 0.356 -2.284 1.741"], "saddle 1": ["Si -0.239 -2.945 -1.350", "Ge -0.692 -0.661 -0.785", "Si -1.160 0.082 1.444", "Si 1.170 -2.615 2.193", "F -2.381 -0.458 -1.564", "N 1.831 2.362 -0.175", "O -0.801 3.298 -0.297", "O 2.340 -0.379 0.058", "O -2.828 2.221 -1.807", "H -0.889 -3.863 -0.387", "H 1.219 -3.201 -1.411", "H -0.821 -3.179 -2.701", "H 0.093 0.347 -1.647", "H -1.546 -1.056 2.310", "H -2.321 1.010 1.351", "H -0.010 0.816 2.019", "H 2.228 -3.699 2.384", "H 1.134 -2.113 3.633", "H -0.054 -3.515 2.264", "H 2.259 2.813 0.641", "H 2.314 2.691 -1.018", "H 0.819 2.633 -0.229", "H 1.948 1.324 -0.096", "H -1.521 2.890 -0.841", "H -1.195 3.437 0.577", "H 1.945 -1.067 0.683", "H 2.643 -0.881 -0.714", "H -2.745 2.466 -2.741", "H -2.741 1.244 -1.792"], "intermediate 1": ["Si 0.317 -3.233 0.319", "Ge -0.657 -1.049 0.220", "Si -0.279 0.376 -1.671", "Si 3.426 -0.909 -1.394", "F -2.402 -1.620 -0.319", "N 0.394 2.417 1.705", "O -2.162 2.576 0.569", "O 1.489 -0.119 1.085", "O -3.954 0.501 0.314", "H -0.696 -4.176 0.865", "H 1.522 -3.260 1.182", "H 0.679 -3.668 -1.053", "H -1.111 -0.412 1.541", "H 0.542 1.559 -1.321", "H -1.602 0.832 -2.174", "H 0.389 -0.397 -2.746", "H 4.869 -1.354 -1.173", "H 2.995 -2.077 -2.273", "H 3.698 0.090 -2.516", "H 0.872 1.512 1.490", "H -0.566 2.430 1.278", "H 0.946 3.194 1.327", "H 0.318 2.529 2.722", "H -2.135 3.007 -0.298", "H -2.787 1.816 0.459", "H 2.177 -0.331 0.348", "H 1.800 -0.595 1.873", "H -4.598 0.677 -0.388", "H -3.482 -0.314 0.030"], "saddle 2": ["Si -1.563 -0.727 2.666", "Ge -0.276 -0.680 0.652", "Si -1.039 0.537 -1.259", "Si -1.337 3.207 1.808", "F -1.180 -2.315 -0.085", "N 0.522 -3.180 -1.995", "O 2.662 1.128 -0.756", "O 2.363 -1.086 -2.365", "O 0.858 1.094 1.318", "H -1.932 -2.127 3.004", "H -2.809 0.057 2.474", "H -0.799 -0.144 3.798", "H 1.083 -1.394 0.627", "H -0.766 -0.259 -2.484", "H -2.509 0.711 -1.139", "H -0.405 1.870 -1.397", "H -1.862 3.406 3.215", "H -2.638 2.967 1.070", "H -1.069 4.645 1.413", "H 1.197 -2.384 -2.113", "H 0.050 -3.363 -2.887", "H -0.189 -2.931 -1.263", "H 1.031 -4.023 -1.711", "H 2.035 1.192 0.006", "H 2.510 1.935 -1.271", "H 2.421 -0.296 -1.771", "H 2.254 -0.719 -3.255", "H 0.069 1.936 1.535", "H 1.318 0.943 2.162"], "the products' complex": ["Si -0.391 0.645 -1.399", "Ge -0.156 -0.481 0.694", "Si -2.141 -0.790 1.983", "Si -2.303 3.354 1.414", "F -1.234 -2.118 -0.648", "N 0.817 -3.037 -1.903", "O 3.103 -1.408 -1.362", "O 3.100 0.884 0.174", "O 0.911 0.733 1.731", "H -1.823 0.712 -1.786", "H 0.355 -0.057 -2.476", "H 0.123 2.041 -1.320", "H 0.883 -1.608 0.780", "H -2.221 0.210 3.084", "H -3.345 -0.628 1.131", "H -2.167 -2.147 2.591", "H -2.364 4.574 0.573", "H -0.950 3.233 2.013", "H -3.317 3.432 2.493", "H 1.038 -3.991 -1.602", "H -0.065 -2.683 -1.389", "H 0.652 -3.046 -2.914", "H 1.630 -2.416 -1.695", "H 3.560 -1.165 -2.181", "H 3.071 -0.574 -0.829", "H 2.312 0.904 0.785", "H 3.010 1.677 -0.375", "H -2.566 2.160 0.573", "H 0.476 1.589 1.860"]}, "run_times": ["search by a learned potential (OrbMol-v2) plus a model of solvation (29 atoms): 691 s on 32 vCPUs (AMD EPYC).", "convergence of saddles, with the descents to their ends, by B3LYP-D4 in C-PCM water, in PySCF, 14 runs (29 atoms): 210 to 3,703 s each on 8 vCPUs (AMD EPYC, Intel Xeon).", "relaxation of the lowest candidates by B3LYP-D4 in C-PCM water, in PySCF, 3 runs (29 atoms): 457 to 703 s each on 8 vCPUs (AMD EPYC).", "vibrations by B3LYP-D4 in C-PCM water, in PySCF, 5 runs (29 atoms): 623 to 717 s each on 32 vCPUs (AMD EPYC).", "search by a learned potential (OrbMol-v2) plus a model of solvation, 3 runs (11 to 15 atoms): 16 to 397 s each on 16 vCPUs (AMD EPYC).", "relaxation of the lowest candidates by B3LYP-D4 in C-PCM water, in PySCF, 5 runs (2 to 15 atoms): 12 to 152 s each on 4 vCPUs (AMD EPYC).", "vibrations by B3LYP-D4 in C-PCM water, in PySCF (14 atoms): 105 s on 16 vCPUs (AMD EPYC).", "vibrations by B3LYP-D4 in C-PCM water, in PySCF, 4 runs (2 to 15 atoms): 7 to 250 s each on 4 vCPUs (AMD EPYC).", "search by a learned potential (OrbMol-v2) plus a model of solvation, 2 runs (2 to 5 atoms): 11 to 16 s each on 4 vCPUs (AMD EPYC).", "def2-TZVPD single points in PySCF, in four functionals in SMD water, and in ωB97M-V also in C-PCM and a vacuum, 10 runs (2 to 29 atoms): 11 to 1,048 s each on 4 vCPUs (AMD EPYC)."]}